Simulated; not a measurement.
{"formula": "CaLa4Sb5", "space_group": "Immm", "property": "relaxed structure and formation energy", "method": {"name": "r²SCAN+rVV10", "program": "our DFT code"}, "notes": ["A learned potential took the relaxation's first steps, and DFT finished it. No distortion of lower symmetry was looked for, except any that an order of spins or orbitals brings, so the crystal may be unstable against one.", "The values with spin–orbit coupling rest on a further run, with no atom moved. All the others leave it out. In our tests on six compounds, our DFT code and VASP differed by 0.01 eV per atom on average in the coupling's effect on the formation energy.", "The hull is built from a list of measured and predicted phases of these elements, in the same method. Most of those were relaxed by a learned potential and then loosely by DFT, which in a few left the potential's cell as it was.", "The states at the Fermi level are averaged over about 0.1 eV.", "A label such as La1 counts that element's sites, in the structure's order.", "The formation energy is relative to fcc Ca, double hcp La and rhombohedral Sb.", "Our list of phases has no other structure of this formula, so none was compared."], "structure": {"cell": {"a": 4.61, "b": 6.501, "c": 22.981}, "sites": [["Ca", "2a", 0, 0, 0], ["La", "4i", 0, 0, 0.1984], ["La", "4i", 0, 0, 0.4017], ["Sb", "2d", 0.5, 0, 0.5], ["Sb", "4j", 0.5, 0, 0.1002], ["Sb", "4j", 0.5, 0, 0.3003]], "relaxed_in": "r²SCAN+rVV10", "before_relaxation": {"source": "a calculated one from the Alexandria database", "space_group": "Immm", "cell": {"a": 4.623, "b": 6.525, "c": 23.069}, "sites": [["Ca", "2a", 0, 0, 0], ["La", "4i", 0, 0, 0.1987], ["La", "4i", 0, 0, 0.4017], ["Sb", "2d", 0.5, 0, 0.5], ["Sb", "4j", 0.5, 0, 0.101], ["Sb", "4j", 0.5, 0, 0.3006]]}}, "values": {"formation_energy_eV_per_atom": -1.379, "energy_above_hull_meV_per_atom": 54, "cohesive_energy_eV_per_atom": 4.69, "band_gap_eV": 0.0, "states_at_fermi_level_per_eV_per_atom": 0.49, "unenhanced_sommerfeld_coefficient_mJ_per_K2_per_mol_of_atoms": 1.15, "density_g_per_cm3": 5.81, "volume_Å3_per_atom": 34.44, "magnetic_order": "none", "formation_energy_with_spin_orbit_eV_per_atom": -1.39, "band_gap_with_spin_orbit_eV": 0.0, "states_at_fermi_level_with_spin_orbit_per_eV_per_atom": 0.39, "dimensions_of_bonding": 3, "is_polar": false, "nearest_neighbours_Å": {"La–Sb": 3.23, "Ca–Sb": 3.25}, "neighbours": {"Ca": "6 Sb (2 at 3.25 and 4 at 3.26 Å) [octahedron]", "La1": "6 Sb (2 at 3.23, 2 at 3.25 and 2 at 3.29 Å) [octahedron]", "La2": "6 Sb (2 at 3.23, 2 at 3.25 and 2 at 3.28 Å) [octahedron]", "Sb1": "4 La at 3.23 Å and 2 Ca at 3.25 Å", "Sb2": "4 La (2 at 3.23 and 2 at 3.25 Å) and 2 Ca at 3.26 Å", "Sb3": "6 La (2 at 3.25, 2 at 3.28 and 2 at 3.29 Å) [octahedron]"}, "lowest_mixture_of_other_formulas": [{"formula": "LaSb", "space_group": "Fm-3m", "share_of_atoms": 0.8, "formation_energy_eV_per_atom": -1.52, "structure_is_from": "the Materials Project"}, {"formula": "CaSb", "space_group": "P-62m", "share_of_atoms": 0.2, "formation_energy_eV_per_atom": -1.09, "structure_is_by_analogy": true}], "energy_above_that_mixture_meV_per_atom": 54}, "notes_on_the_results": {"notes": ["No lower state came from starting with parallel spins."], "on_the_method": {"known_error": "On compounds with a large volume per atom in our tests, it missed measured formation enthalpies by 0.06 eV per atom and volumes by 1.7% on average. Its competing phases and elements may have used any of our builds. Put on one zero, their energies agreed within 0.13 meV per atom in nine of ten, but about one magnetic run in fifty ended in another state."}}, "run_times": {"relaxation_and_ground_state": ["The learned potential PET-MAD, first guess at the structure, which DFT may not use (10 atoms): 11 s on 4 vCPUs (AMD EPYC).", "Our DFT code, r²SCAN+rVV10 single point, 2 runs (10 atoms): 10 s (96 k-points, light settings) and 14 s (25 k-points, spin-polarised) on 4 vCPUs (AMD EPYC).", "Our DFT code, r²SCAN+rVV10 single point, 3 runs (10 atoms): from 6 s (96 k-points, spin-polarised, light settings) to 13 s (336 k-points) on 16 vCPUs (AMD EPYC), summing to 28 s.", "Our DFT code, r²SCAN+rVV10 relaxation (10 atoms, 120 k-points, 4 steps): 10 s on 16 vCPUs (AMD EPYC).", "Our DFT code, r²SCAN+rVV10 single point with band energies (10 atoms, 200 k-points, bands at 117 k-points): 15 s on 16 vCPUs (AMD EPYC).", "Our DFT code, r²SCAN+rVV10 single point with density of states (10 atoms, 64 k-points, 512-point k-mesh for the density of states): 11 s on 16 vCPUs (AMD EPYC).", "Our DFT code, r²SCAN+rVV10+SOC single point with density of states (10 atoms, 64 k-points, 512-point k-mesh for the density of states): 37 s on 16 vCPUs (AMD EPYC).", "Together these used 29 vCPU-minutes."]}}